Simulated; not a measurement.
{"formula": "N2O4", "space_group": "P-1", "property": "Seebeck coefficient against doping and temperature", "of": {"carriers": "electrons"}, "method": {"name": "Boltzmann equation at a constant relaxation time, on r²SCAN's bands with spin–orbit coupling and without rVV10", "program": "The DFT code and BoltzTraP2 26.3.1", "known_error": "In our only tests with gaps over 1 eV in r²SCAN, on three oxides and TiCoSb, whose gaps reach 2.2 eV, it fell short of all 14 measured coefficients, typically by a third."}, "notes": ["BoltzTraP2 interpolated the bands from 687 k-points that symmetry leaves distinct, and misses further points near the edges by about 1 meV.", "Each mass is that of one parabolic band with as many electrons and the same conductivity or Seebeck coefficient.", "The values without an axis are for grains of all orientations side by side. In so low a symmetry the axes are the conductivity's principal ones, which are found anew at each doping and temperature.", "While one sign of carrier conducts, the coefficient depends on how the relaxation time changes with energy, and not on its length. The second set of values has scattering in proportion to the density of states, which in doped crystals missed measurements by more, nearly always falling short, and sometimes had the wrong sign.", "Doping only moves the Fermi level in the static crystal's bands, which is crude at 10²¹ per cm³. Phonon drag and polarons are left out, and whether the crystal can be so doped or so heated isn't calculated.", "The remaining notes are on the crystal's structure and ground state.", "In a crystal of molecules, the gap in r²SCAN+rVV10 was typically 35 to 45% narrower than by G₀W₀ in our tests."], "caution": "Some of these results are doubtful; see the notes after them.", "structure": {"cell": {"a": 3.908, "b": 3.916, "c": 5.077, "alpha": 98.52, "beta": 78.51, "gamma": 82.38}, "sites": [["N", "2i", 0.1129, 0.0257, 0.3324], ["O", "2i", 0.0422, 0.7478, 0.7517], ["O", "2i", 0.3805, 0.8238, 0.2458]], "relaxed_in": "r²SCAN+rVV10", "starting_structure": "a calculated one from the Alexandria database"}, "values": {"net_doping_per_cm3": [1e+18, 1e+19, 1e+20, 1e+21], "seebeck_coefficient_microvolt_per_K": {"300 K": [-695, -497, -300, -117], "600 K": [-770, -571, -374, -181], "900 K": [-808, -610, -411, -215]}, "seebeck_coefficient_with_scattering_by_density_of_states_microvolt_per_K": {"300 K": [-662, -464, -268, -86], "600 K": [-729, -531, -333, -138], "900 K": [-767, -568, -370, -173]}, "seebeck_coefficient_by_axis_microvolt_per_K": {"best conducting": {"300 K": [-693, -495, -298, -116], "600 K": [-769, -571, -373, -181], "900 K": [-808, -609, -411, -215]}, "second": {"300 K": [-693, -495, -297, -114], "600 K": [-765, -567, -369, -176], "900 K": [-803, -605, -406, -210]}, "third": {"300 K": [-722, -523, -326, -137], "600 K": [-795, -596, -398, -202], "900 K": [-830, -632, -434, -236]}}, "conductivity_over_relaxation_time_1e18_per_ohm_m_s": {"300 K": [0.0089, 0.089, 0.89, 8.3], "600 K": [0.0077, 0.077, 0.77, 7.2], "900 K": [0.0063, 0.063, 0.63, 5.9]}, "conductivity_over_relaxation_time_by_axis_1e18_per_ohm_m_s": {"best conducting": {"300 K": [0.013, 0.13, 1.3, 12], "600 K": [0.011, 0.11, 1.1, 11], "900 K": [0.0093, 0.093, 0.93, 8.7]}, "second": {"300 K": [0.012, 0.12, 1.2, 11], "600 K": [0.0098, 0.098, 0.98, 9.0], "900 K": [0.0079, 0.079, 0.78, 7.3]}, "third": {"300 K": [0.0018, 0.018, 0.18, 2.0], "600 K": [0.0019, 0.019, 0.19, 1.9], "900 K": [0.0017, 0.017, 0.17, 1.7]}}, "fermi_level_above_the_conduction_band_bottom_eV": {"300 K": [-0.15, -0.09, -0.03, 0.06], "600 K": [-0.35, -0.23, -0.11, 0.03], "900 K": [-0.58, -0.4, -0.22, -0.02]}, "conductivity_mass_in_electron_masses": {"300 K": [3.2, 3.2, 3.2, 3.4], "600 K": [3.7, 3.7, 3.7, 3.9], "900 K": [4.5, 4.5, 4.5, 4.8]}, "seebeck_mass_in_electron_masses": {"300 K": [4.8, 4.8, 4.7, 4.3], "600 K": [4.2, 4.2, 4.2, 4.1], "900 K": [3.8, 3.8, 3.8, 3.6]}, "highest_power_factor_over_relaxation_time_1e10_W_per_m_K2_s": {"300 K": 12, "600 K": 24, "900 K": 27}, "doping_at_that_power_factor_per_cm3": {"300 K": 5e+20, "600 K": 1e+21, "900 K": 1e+21}, "seebeck_coefficient_at_that_power_factor_microvolt_per_K": {"300 K": -161, "600 K": -181, "900 K": -215}, "gap_of_these_bands_eV": 2.77}, "ground_state": {"method": "r²SCAN+rVV10", "program": "dft", "energy_above_hull_meV_per_atom": 13, "magnetic_order": "none"}, "notes_on_the_results": {"notes": ["The bands have a gap of 2.77 eV, against a gap of 2.77 eV without spin–orbit coupling.", "Within 0.3 eV of their bottom, the conduction bands have minima at the zone-boundary point k = (0, 0, 0.5) (one valley). Here k is in the reciprocal axes of the conventional cell. Valleys with a barrier of under 15 meV between them count as one.", "The highest power factor is sought among the dopings of 10¹⁷ to 10²¹ per cm³ that give the coefficient the carriers' own sign, and leave the Fermi level within 0.5 eV of the gap. At 600 and 900 K it is still rising at one of those limits.", "The remaining notes are on the crystal's structure and ground state.", "The crystal's relaxation moved far from the starting structure.", "The crystal lies 13 meV per atom above another structure of this formula, a measured one (COD 2104473) in space group Im-3."]}, "run_times": {"this_property": ["r²SCAN single point, 2 runs (6 atoms): 3 s (144 k-points) and 7 s (560 k-points) on 4 vCPUs (Intel Xeon).", "r²SCAN single point with band energies, 3 runs (6 atoms, 144 k-points): from 3 s (bands at 38 k-points) to 8 s (bands at 412 k-points) on 4 vCPUs (Intel Xeon), summing to 16 s.", "r²SCAN+SOC single point with band energies, 3 runs (6 atoms, 144 k-points): from 16 s (bands at 136 k-points) to 19 s (bands at 305 k-points) on 16 vCPUs, summing to 53 s.", "BoltzTraP2, band interpolation and Boltzmann transport (6 atoms, 3 bands, 687 irreducible k-points): 21 s on 4 vCPUs (Intel Xeon).", "BoltzTraP2, band interpolation and search for valleys (6 atoms, 3 bands, 687 irreducible k-points): 18 s on 4 vCPUs (Intel Xeon).", "Together these used 18 vCPU-minutes."]}}